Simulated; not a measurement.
{"series": "Br on Ge's site in different crystals, at a charge of +1, as a scatterer of heat", "what_changes": "the host, in order of its own conductivity", "about": "These values are gathered from the members' own records, and the series may have further members that aren't given here. A pair of members is compared in the methods that have both. The methods disagree on it if two put it in opposite orders, each by more than any stated margin, and it's otherwise too close to tell if one is within that margin. Signs are counted likewise. A percentage is null where the mean size is within the margin. Agreement between methods doesn't show that they're right.", "quantities": [{"quantity": "the thermal resistivity that 1e20 defects per cm³ add at 300 K, in m K/kW", "methods_and_checks": ["Each value is from VASP's force constants in that method, our T-matrix for one defect, and phono3py's Boltzmann equation, with our own sum over the three lowest branches. HSE06 and PBEsol take part of their force constants from r²SCAN, so the three aren't independent. Scattering by free carriers is left out, and for dopants that give them the measured added resistivity is typically four times r²SCAN's. For other impurities r²SCAN's is typically off by a factor of 1.6, either way. Both missed our pass mark of 1.5. Defects nearly always lower the conductivity, so the tally of signs says little here."], "members": [{"member": "Ge", "note": "It's rough in every method, for a reason that its own record gives.", "r²SCAN": 17.2, "HSE06": 16.1, "PBEsol": 17.9}, {"member": "ordered SiGe", "note": "It's rough in every method, for a reason that its own record gives.", "r²SCAN": 17.3, "HSE06": 16.1, "PBEsol": 16.6}], "agreement": {"all methods": {"on_each_member's_sign": {"agree": 2, "disagree": 0}, "on_each_pair's_order": {"agree": 0, "disagree": 1}}, "HSE06 against r²SCAN": {"on_each_member's_sign": {"agree": 2, "disagree": 0}, "on_each_pair's_order": {"agree": 0, "disagree": 0, "too_close_to_tell": 1}, "mean_difference": -1.15, "mean_absolute_difference_as_percent_of_the_mean_size": 6.7, "mean_absolute_difference_in_changes_between_members_as_percent_of_their_mean_size": 100.0}, "PBEsol against r²SCAN": {"on_each_member's_sign": {"agree": 2, "disagree": 0}, "on_each_pair's_order": {"agree": 0, "disagree": 1}, "mean_difference": 0.0, "mean_absolute_difference_as_percent_of_the_mean_size": 4.1, "mean_absolute_difference_in_changes_between_members_as_percent_of_their_mean_size": 1400.0}}}, {"quantity": "the fall in the conductivity, as a mean over directions, at 300 K with 1e20 defects per cm³, in per cent", "methods_and_checks": ["Each value is from VASP's force constants in that method, our T-matrix for one defect, and phono3py's Boltzmann equation, with our own sum over the three lowest branches. HSE06 and PBEsol take part of their force constants from r²SCAN, so the three aren't independent. Scattering by free carriers is left out, and for dopants that give them the measured added resistivity is typically four times r²SCAN's. For other impurities r²SCAN's is typically off by a factor of 1.6, either way. Both missed our pass mark of 1.5. Defects nearly always lower the conductivity, so the tally of signs says little here."], "members": [{"member": "Ge", "note": "It's rough in every method, for a reason that its own record gives.", "r²SCAN": 49.9, "HSE06": 50.6, "PBEsol": 46.4}, {"member": "ordered SiGe", "note": "It's rough in every method, for a reason that its own record gives.", "r²SCAN": 68.9, "HSE06": 68.3, "PBEsol": 64.0}], "agreement": {"margin": 1.0, "all methods": {"on_each_member's_sign": {"agree": 2, "disagree": 0}, "on_each_pair's_order": {"agree": 1, "disagree": 0}}, "HSE06 against r²SCAN": {"on_each_member's_sign": {"agree": 2, "disagree": 0}, "on_each_pair's_order": {"agree": 1, "disagree": 0}, "mean_difference": 0.05, "mean_absolute_difference_as_percent_of_the_mean_size": 1.1, "mean_absolute_difference_in_changes_between_members_as_percent_of_their_mean_size": 6.8}, "PBEsol against r²SCAN": {"on_each_member's_sign": {"agree": 2, "disagree": 0}, "on_each_pair's_order": {"agree": 1, "disagree": 0}, "mean_difference": -4.2, "mean_absolute_difference_as_percent_of_the_mean_size": 7.1, "mean_absolute_difference_in_changes_between_members_as_percent_of_their_mean_size": 7.4}}}, {"quantity": "the guest's mean stiffness against being moved alone, as a change in per cent from that of the atom that it replaces", "methods_and_checks": ["Each value is from VASP's force constants in that method, our T-matrix for one defect, and phono3py's Boltzmann equation, with our own sum over the three lowest branches. HSE06 and PBEsol take part of their force constants from r²SCAN, so the three aren't independent. Scattering by free carriers is left out, and for dopants that give them the measured added resistivity is typically four times r²SCAN's. For other impurities r²SCAN's is typically off by a factor of 1.6, either way. Both missed our pass mark of 1.5."], "members": [{"member": "Ge", "note": "It's rough in every method, for a reason that its own record gives.", "r²SCAN": -89.0, "HSE06": -89.0, "PBEsol": -86.0}, {"member": "ordered SiGe", "note": "It's rough in every method, for a reason that its own record gives.", "r²SCAN": -91.0, "HSE06": -91.0, "PBEsol": -89.0}], "agreement": {"margin": 2.0, "all methods": {"on_each_member's_sign": {"agree": 2, "disagree": 0}, "on_each_pair's_order": {"agree": 0, "disagree": 0, "too_close_to_tell": 1}}, "HSE06 against r²SCAN": {"on_each_member's_sign": {"agree": 2, "disagree": 0}, "on_each_pair's_order": {"agree": 0, "disagree": 0, "too_close_to_tell": 1}, "mean_difference": 0.0, "mean_absolute_difference_as_percent_of_the_mean_size": 0.0, "mean_absolute_difference_in_changes_between_members_as_percent_of_their_mean_size": null}, "PBEsol against r²SCAN": {"on_each_member's_sign": {"agree": 2, "disagree": 0}, "on_each_pair's_order": {"agree": 0, "disagree": 0, "too_close_to_tell": 1}, "mean_difference": 2.5, "mean_absolute_difference_as_percent_of_the_mean_size": 2.8, "mean_absolute_difference_in_changes_between_members_as_percent_of_their_mean_size": null}}}]}